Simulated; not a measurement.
{"formula": "Fe13Ga9", "space_group": "C2/m", "property": "Bader charges", "method": {"name": "r²SCAN, with Bader's analysis of the density", "program": "our DFT code", "known_error": "In our tests on over 100 crystals, our DFT code's and VASP's mean charges of an element differed by 0.01 e in the median, and by about 0.3 e at most, in perchlorates, where our DFT code's match a calculation with all the electrons."}, "notes": ["Sites are numbered by element in the order of the structure's list, and are given only where an element's atoms differ by 0.05 e or more.", "A Bader charge is not an oxidation state: in a salt it's usually smaller, and in an alloy it also counts how the atoms share the space.", "Our own script averages the atoms' charges, and gives any maximum of the density on a bond between two like atoms of a non-metal or metalloid to those atoms.", "Electrons between the atoms, as in an electride, count as an atom's unless the density has a maximum there.", "The remaining notes are on the crystal's structure and ground state.", "r²SCAN puts the magnetic metals Cr, Fe and Co too low in energy beside many of their compounds, so one that has been made can seem unstable, most of all where that element is among its competing phases.", "r²SCAN can give a metal moments that are too large, or that the real one lacks, and can choose the wrong order."], "values": {"mean_charges_e": {"Fe": 0.06, "Ga": -0.08}, "charges_of_unlike_sites_e": {"Fe1": -0.03, "Fe2": 0.02, "Fe3": 0.02, "Fe4": 0.04, "Fe5": 0.12, "Fe6": 0.09, "Ga1": -0.16, "Ga2": -0.02, "Ga3": -0.09, "Ga4": -0.09}, "mean_basin_volumes_Å3": {"Fe": 12.1, "Ga": 14.4}}, "structure": {"cell": {"a": 9.971, "b": 8.131, "c": 8.605, "beta": 124.73}, "sites": [["Fe", "2a", 0, 0, 0], ["Fe", "4f", 0.25, 0.25, 0.5], ["Fe", "4h", 0, 0.2691, 0.5], ["Fe", "4i", 0.2584, 0, 0.0107], ["Fe", "4i", 0.4722, 0, 0.6741], ["Fe", "8j", 0.2086, 0.253, 0.1547], ["Ga", "2b", 0, 0.5, 0], ["Ga", "4i", 0.1699, 0, 0.6158], ["Ga", "4i", 0.271, 0, 0.3331], ["Ga", "8j", 0.0253, 0.2042, 0.8011]], "relaxed_in": "r²SCAN", "starting_structure": "a guess, made by putting other elements into another crystal's structure, and relaxing or resizing it with learned potentials"}, "ground_state": {"method": "r²SCAN", "program": "our DFT code", "energy_above_hull_meV_per_atom": 25, "magnetic_order": "ferromagnetic"}, "run_times": {"this_property": ["Our DFT code, r²SCAN single point with Bader charges (22 atoms, 288 k-points, spin-polarised): 2.8 min on 16 vCPUs (AMD EPYC)."]}}